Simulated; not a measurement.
{"formula": "SrMgF4", "space_group": "P2_1/c", "property": "spin–orbit splittings at the band edges", "method": {"name": "r²SCAN with spin–orbit coupling", "program": "dft", "known_error": "In our tests on 11 semiconductors with no atom heavier than tellurium, r²SCAN's split-off energies were typically 5% under the measured ones (in Carrier and Wei, arXiv:cond-mat/0403409), while its gaps are usually too narrow, and its spin splittings have had only one test against measurement (Sakano et al., arXiv:1205.3005)."}, "notes": ["The bands, and so the gap, were made self-consistent with spin–orbit coupling, with no atom moved.", "The crystal has an inversion, which with time reversal keeps every level twofold, so no band's spins are split.", "The remaining notes are on the crystal's structure and ground state.", "The gap of a halide in r²SCAN is typically 25 to 35% too narrow, by our tests."], "caution": "The crystal's structure or ground state is in some doubt; see the notes after the results.", "structure": {"cell": {"a": 7.536, "b": 5.562, "c": 7.862, "beta": 101.84}, "sites": [["Sr", "4e", 0.1764, 0.2284, 0.4089], ["Mg", "4e", 0.3339, 0.7269, 0.2031], ["F", "4e", 0.1116, 0.5165, 0.1661], ["F", "4e", 0.1635, 0.5057, 0.639], ["F", "4e", 0.3299, 0.6745, 0.9493], ["F", "4e", 0.4408, 0.0933, 0.7802]], "relaxed_in": "r²SCAN", "starting_structure": "a calculated one from the Alexandria database"}, "values": {"r²SCAN_gap_without_the_coupling_eV": 7.81, "r²SCAN_gap_with_the_coupling_eV": 7.81, "valence_top_at": "Γ", "conduction_bottom_at": "Γ", "valence_spin_splitting_meV": 0, "valence_spin_splitting_coefficient_α_eV_Å": 0, "conduction_spin_splitting_meV": 0, "conduction_spin_splitting_coefficient_α_eV_Å": 0}, "ground_state": {"method": "r²SCAN", "program": "dft", "energy_above_hull_meV_per_atom": 24, "magnetic_order": "none"}, "notes_on_the_results": {"notes": ["Without the coupling, neither edge is a threefold level that lies clear of the other bands, so no split-off energy is given.", "The remaining notes are on the crystal's structure and ground state.", "Another structure of this formula, a measured one (COD 2012071) in space group P2_1, lies 8 meV per atom below the crystal."]}, "run_times": {"this_property": ["r²SCAN+SOC single point with band energies (24 atoms, 32 k-points, with a search for the band edges over many further k-points): 13 s on 16 vCPUs (AMD EPYC)."]}}